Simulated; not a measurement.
{"formula": "AuInS2", "space_group": "R-3m", "property": "lattice thermal conductivity", "of": {"temperature_K": 300}, "method": {"name": "the phonons' Boltzmann equation with three-phonon, four-phonon and isotope scattering, and wave-like tunnelling between branches, on forces from r²SCAN", "program": "The DFT code, phono3py 4.13 and FourPhonon 1.3, with our own scripts for the force constants", "known_error": "In our test of r²SCAN near 300 K on 44 crystals that are bonded in three dimensions, it lay typically 13% above single crystals' measured values and 50% above polycrystals', and one in ten was off by a factor of 2."}, "notes": ["The conductivity is a mean over directions, for the perfect lattice as it is at 0 K, whether or not that survives to this temperature.", "The force constants were fitted to the forces in 108 randomly displaced supercells, with Born charges found by perturbation theory with r²SCAN.", "The strongest bonds set the cubic forces' share, which says little of a loosely held atom.", "The carriers' medians are weighted by the heat that each mode carries, and that of the free path needn't be the product of the other two. These medians follow whichever modes still carry the heat, so more scattering can raise them.", "The carriers' speed along a direction is only its part that way, and the figures that name no direction are of the mean.", "Branches are counted from the lowest at each wavevector.", "The phonons' mesh has 3,969 wavevectors, and a listed mode's share of the heat is that of all its equivalent wavevectors together. The modes nearest Γ also stand for the longer waves that the mesh misses, so their shares, and those of the lowest frequencies, depend on the mesh.", "Tunnelling between branches is in the conductivity, and is left out of the shares of the heat and of the medians.", "The grains' walls are taken to scatter every phonon. The values by axis within one grain include tunnelling.", "The crystal is taken as perfectly ordered, and any mixing of its elements on one kind of site, as in a solid solution, would usually lower the conductivity, and greatly if their masses differ widely.", "Wavevectors q are in the reciprocal axes of the conventional cell.", "The values leave out spin–orbit coupling.", "The remaining notes are on the crystal's structure and ground state.", "The gap in r²SCAN is typically 20 to 30% too narrow, by our tests."], "caution": "Some of these results are doubtful; see the notes after them.", "structure": {"cell": {"a": 3.882, "c": 21.91}, "sites": [["Au", "3a", 0, 0, 0], ["In", "3b", 0, 0, 0.5], ["S", "6c", 0, 0, 0.1042]], "relaxed_in": "r²SCAN", "starting_structure": "a calculated one from the Open Quantum Materials Database"}, "values": {"conductivity_W_per_m_K": 10, "conductivity_by_axis_W_per_m_K": {"a": 7.0, "b": 7.0, "c": 16}, "isotopically_pure_conductivity_W_per_m_K": 10, "conductivity_in_100_nm_grains_W_per_m_K": 5.3, "conductivity_by_axis_within_one_100_nm_grain_W_per_m_K": {"a": 3.6, "b": 3.6, "c": 8.7}, "frequency_below_which_heat_is_carried_in_100_nm_grains_cm-1": {"50%": 51, "90%": 143}, "percent_of_heat_by_the_lowest_three_branches_in_100_nm_grains": 60, "lattice_thermal_diffusivity_mm2_per_s": 6.4, "isochoric_heat_capacity_MJ_per_m3_K": 1.59, "heat_carriers": {"median_free_path_nm": 87, "median_speed_km_per_s": 2.1, "median_lifetime_ps": 48, "percent_of_heat_capacity_that_carries_half_the_heat": 1.7}, "heat_carriers_along_the_best_direction": {"median_speed_km_per_s": 2.2, "median_lifetime_ps": 43, "percent_of_heat_capacity_that_carries_half_the_heat": 1.0}, "heat_carriers_along_the_worst_direction": {"median_speed_km_per_s": 1.4, "median_lifetime_ps": 54, "percent_of_heat_capacity_that_carries_half_the_heat": 0.65}, "frequency_below_which_heat_is_carried_cm-1": {"50%": 36, "90%": 105}, "percent_of_heat_by_frequency_cm-1": {"0 to 20": 18, "20 to 40": 37, "40 to 60": 17, "60 to 80": 10, "80 to 100": 7, "100 to 120": 5, "120 to 140": 1, "140 to 160": 1, "over 160": 5}, "percent_of_heat_by_branch": {"1": 20, "2": 25, "3": 30, "4": 7, "5": 12, "6": 2, "7 to 12": 4}, "modes_that_carry_the_most_heat": [{"branch": 3, "at": "q = (1/21, 0, 0)", "equivalent_wavevectors": 6, "frequency_cm-1": 16, "speed_km_per_s": 3.2, "lifetime_ps": 300, "percent_of_heat": 3.4}, {"branch": 3, "at": "q = (1/21, 0, 1/3)", "equivalent_wavevectors": 6, "frequency_cm-1": 32, "speed_km_per_s": 5.6, "lifetime_ps": 82, "percent_of_heat": 2.7}, {"branch": 3, "at": "q = (0, 1/21, 1/3)", "equivalent_wavevectors": 6, "frequency_cm-1": 32, "speed_km_per_s": 5.8, "lifetime_ps": 77, "percent_of_heat": 2.7}, {"branch": 3, "at": "q = (1/21, 1/21, 1/3)", "equivalent_wavevectors": 12, "frequency_cm-1": 36, "speed_km_per_s": 4.6, "lifetime_ps": 72, "percent_of_heat": 2.6}, {"branch": 2, "at": "q = (1/21, 0, 0)", "equivalent_wavevectors": 6, "frequency_cm-1": 9, "speed_km_per_s": 1.8, "lifetime_ps": 600, "percent_of_heat": 2.2}, {"branch": 2, "at": "q = (1/21, 0, 1/3)", "equivalent_wavevectors": 6, "frequency_cm-1": 16, "speed_km_per_s": 2.5, "lifetime_ps": 290, "percent_of_heat": 1.9}, {"branch": 1, "at": "q = (0, 1/21, 1/3)", "equivalent_wavevectors": 6, "frequency_cm-1": 12, "speed_km_per_s": 1.9, "lifetime_ps": 420, "percent_of_heat": 1.5}, {"branch": 3, "at": "q = (0, 0, 1/3)", "equivalent_wavevectors": 2, "frequency_cm-1": 31, "speed_km_per_s": 6.0, "lifetime_ps": 79, "percent_of_heat": 1.3}], "heat_capacity_weighted_anharmonic_linewidth_percent_of_frequency": 1.6, "cubic_forces_at_classical_thermal_displacements_percent_of_harmonic": 19, "four_phonon_percent_of_heat_carrying_phonons_scattering": 9, "tunnelling_percent_of_conductivity": 1}, "ground_state": {"method": "r²SCAN", "program": "dft", "energy_above_hull_meV_per_atom": 0, "magnetic_order": "none"}, "notes_on_the_results": {"notes": ["The conductivity would be 11% higher without four-phonon scattering, and 1% lower in the relaxation-time approximation.", "Our own correction for the longest sound waves, which phono3py's mesh samples poorly, gives 8% of the conductivity.", "By the fitted force constants, the lowest optical mode at Γ is 66 cm⁻¹, moving the atoms mostly perpendicular to c, with 46% of its kinetic energy on Au and 46% on In; and the lowest mode of the waves that double the cell, at q = (0, 0, 3/2), is 20 cm⁻¹, moving the atoms mostly perpendicular to c, with 68% of its kinetic energy on In and 32% on S. Under 40 cm⁻¹ the fit can be off by tens of cm⁻¹, and can hide a weak instability. A mode can be low because its atoms are heavy, so these shares needn't show which atom is held most loosely.", "A separate calculation of its harmonic spectrum, by frozen waves, found no imaginary mode at its own wavevectors."]}, "run_times": {"this_property": ["Drawing of randomly displaced supercells: 1 s on 4 vCPUs (AMD EPYC).", "r²SCAN single point, 26 runs (32 atoms): from 8 s (12 k-points) to 17 s (24 k-points) on 16 vCPUs (AMD EPYC), summing to 4.6 min.", "r²SCAN single point, 86 runs: from 12 s (16 atoms, 18 k-points) to 28 s (24 atoms, 18 k-points) on 4 vCPUs (AMD EPYC), summing to 28 min.", "r²SCAN DFPT permittivity and Born charges with their ground state (4 atoms, 256 k-points, further k-points of its own for the field's response): 31 s on 4 vCPUs (AMD EPYC).", "phono3py and FourPhonon, phonon Boltzmann transport with three-phonon scattering and randomly sampled four-phonon processes, after a fit of force constants to given forces (4 atoms, 3,969 three-phonon q-points): 4.4 min on 16 vCPUs (Intel Xeon).", "Together these used 4.3 vCPU-hours."]}}